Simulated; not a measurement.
{"series": "A molecule breaks one of a surface atom's bonds (the proton's relay: none; the surface: β-Si₃N₄(0001) with 6.0 NH₂ and 6.0 NH per nm²; the site: 1; the bond: to *NH (a back bond); the atom's end groups: F; the atom's bonds to the solid: 3; the strain, in %: 2)", "what_changes": "the etchant", "about": "These values are gathered from the members' own records, and the series may have further members that aren't given here. A pair of members is compared in the methods that have both. The methods disagree on it if two put it in opposite orders, each by more than any stated margin, and it's otherwise too close to tell if one is within that margin. Signs are counted likewise. A percentage is null where the mean size is within the margin. Agreement between methods doesn't show that they're right.", "quantities": [{"quantity": "the barrier from the lowest earlier minimum on the surface to the saddle, in eV", "methods_and_checks": ["Plane-wave PAW DFT on slabs in VASP 6.6.1, with no zero-point terms. A learned potential proposed the structures, r²SCAN+rVV10 converged them, and any other method is a single point on those. Where 17 saddles from the same search were set against experiments, mostly for small molecules on silicon and metals, r²SCAN+rVV10's energy from the gas was off by 0.38 eV on average (70% of their mean size), and too low in 16. Against seven measured activation energies of eliminations from silanes, halodisilanes and germanes in the gas, r²SCAN+rVV10 with zero-point terms was off by 0.18 eV on average (8%), and missed our mark on the changes between like reactions (0.28 eV off, or about 100% of their mean size). On those molecules ωB97M-V (7%) and CCSD(T) (5%) met our marks. The highest step of one atom's removal didn't predict the measured activation energies of eight whole etches of Si and SiO₂, and missed our mark. Three of those, all by halogens or their atoms, had a stage for which no path to a stable product was found, and the other five were off by 0.8 eV on average (about 80%). These checks, and any counts of repeated searches, are from calculations in our DFT code, another code. The quickest 26 of 28 steps that were searched afresh in both codes had the same sort of outcome, though in one a search found only a part of the path. Their r²SCAN+rVV10 barriers and other energies differed by a mean 0.018 eV (under 2%), and by at most 0.05 eV but for two reaction energies (0.13 and 0.28 eV), whose searches probably found different products. The other 2 weren't compared. RPBE has no dispersion term, so can put a state that dispersion binds, as it does a large adsorbed molecule, far too high. The methods' agreement is therefore also counted without it. A value “on a cluster” is a hybrid's on the slab, corrected to the named method on a cluster that is cut from it, and so isn't independent of that hybrid's."], "members": [{"member": "HF", "note": "Its own record lists a doubt. The bond may stay as a dative one, so this is an addition across it.", "r²SCAN+rVV10": 1.3, "CCSD(T) on a cluster": 1.5, "HSE06-D3(BJ)": 1.39, "rev-vdW-DF2": 1.28, "RPBE": 1.54, "ωB97M-V on a cluster": 1.38}, {"member": "H₂O", "note": "Its own record lists a doubt. The bond may stay as a dative one, so this is an addition across it.", "r²SCAN+rVV10": 1.55, "CCSD(T) on a cluster": 1.78, "HSE06-D3(BJ)": 1.64, "rev-vdW-DF2": 1.51, "RPBE": 2.0, "ωB97M-V on a cluster": 1.71}], "agreement": {"margin": 0.03, "all methods but CCSD(T) on a cluster and RPBE and ωB97M-V on a cluster": {"on_each_member's_sign": {"agree": 2, "disagree": 0}, "on_each_pair's_order": {"agree": 1, "disagree": 0}}, "all methods": {"on_each_member's_sign": {"agree": 2, "disagree": 0}, "on_each_pair's_order": {"agree": 1, "disagree": 0}}, "HSE06-D3(BJ) against r²SCAN+rVV10": {"on_each_member's_sign": {"agree": 2, "disagree": 0}, "on_each_pair's_order": {"agree": 1, "disagree": 0}, "mean_difference": 0.09, "mean_absolute_difference_as_percent_of_the_mean_size": 6.3, "mean_absolute_difference_in_changes_between_members_as_percent_of_their_mean_size": 0.0}, "rev-vdW-DF2 against r²SCAN+rVV10": {"on_each_member's_sign": {"agree": 2, "disagree": 0}, "on_each_pair's_order": {"agree": 1, "disagree": 0}, "mean_difference": -0.03, "mean_absolute_difference_as_percent_of_the_mean_size": 2.1, "mean_absolute_difference_in_changes_between_members_as_percent_of_their_mean_size": 8.0}, "CCSD(T) on a cluster against r²SCAN+rVV10": {"on_each_member's_sign": {"agree": 2, "disagree": 0}, "on_each_pair's_order": {"agree": 1, "disagree": 0}, "mean_difference": 0.215, "mean_absolute_difference_as_percent_of_the_mean_size": 15.1, "mean_absolute_difference_in_changes_between_members_as_percent_of_their_mean_size": 12.0}, "RPBE against r²SCAN+rVV10": {"on_each_member's_sign": {"agree": 2, "disagree": 0}, "on_each_pair's_order": {"agree": 1, "disagree": 0}, "mean_difference": 0.345, "mean_absolute_difference_as_percent_of_the_mean_size": 24.2, "mean_absolute_difference_in_changes_between_members_as_percent_of_their_mean_size": 84.0}, "ωB97M-V on a cluster against r²SCAN+rVV10": {"on_each_member's_sign": {"agree": 2, "disagree": 0}, "on_each_pair's_order": {"agree": 1, "disagree": 0}, "mean_difference": 0.12, "mean_absolute_difference_as_percent_of_the_mean_size": 8.4, "mean_absolute_difference_in_changes_between_members_as_percent_of_their_mean_size": 32.0}}}, {"quantity": "the largest rise on the whole way from the reactants to the products, any desorption included, in eV", "methods_and_checks": ["Plane-wave PAW DFT on slabs in VASP 6.6.1, with no zero-point terms. A learned potential proposed the structures, r²SCAN+rVV10 converged them, and any other method is a single point on those. Where 17 saddles from the same search were set against experiments, mostly for small molecules on silicon and metals, r²SCAN+rVV10's energy from the gas was off by 0.38 eV on average (70% of their mean size), and too low in 16. Against seven measured activation energies of eliminations from silanes, halodisilanes and germanes in the gas, r²SCAN+rVV10 with zero-point terms was off by 0.18 eV on average (8%), and missed our mark on the changes between like reactions (0.28 eV off, or about 100% of their mean size). On those molecules ωB97M-V (7%) and CCSD(T) (5%) met our marks. The highest step of one atom's removal didn't predict the measured activation energies of eight whole etches of Si and SiO₂, and missed our mark. Three of those, all by halogens or their atoms, had a stage for which no path to a stable product was found, and the other five were off by 0.8 eV on average (about 80%). These checks, and any counts of repeated searches, are from calculations in our DFT code, another code. The quickest 26 of 28 steps that were searched afresh in both codes had the same sort of outcome, though in one a search found only a part of the path. Their r²SCAN+rVV10 barriers and other energies differed by a mean 0.018 eV (under 2%), and by at most 0.05 eV but for two reaction energies (0.13 and 0.28 eV), whose searches probably found different products. The other 2 weren't compared. RPBE has no dispersion term, so can put a state that dispersion binds, as it does a large adsorbed molecule, far too high. The methods' agreement is therefore also counted without it. A value “on a cluster” is a hybrid's on the slab, corrected to the named method on a cluster that is cut from it, and so isn't independent of that hybrid's."], "members": [{"member": "HF", "note": "Its own record lists a doubt. The bond may stay as a dative one, so this is an addition across it.", "r²SCAN+rVV10": 1.3, "CCSD(T) on a cluster": 1.5, "HSE06-D3(BJ)": 1.39, "rev-vdW-DF2": 1.28, "RPBE": 1.54, "ωB97M-V on a cluster": 1.38}, {"member": "H₂O", "note": "Its own record lists a doubt. The bond may stay as a dative one, so this is an addition across it.", "r²SCAN+rVV10": 1.55, "CCSD(T) on a cluster": 1.78, "HSE06-D3(BJ)": 1.64, "rev-vdW-DF2": 1.51, "RPBE": 2.0, "ωB97M-V on a cluster": 1.71}], "agreement": {"margin": 0.03, "all methods but CCSD(T) on a cluster and RPBE and ωB97M-V on a cluster": {"on_each_member's_sign": {"agree": 2, "disagree": 0}, "on_each_pair's_order": {"agree": 1, "disagree": 0}}, "all methods": {"on_each_member's_sign": {"agree": 2, "disagree": 0}, "on_each_pair's_order": {"agree": 1, "disagree": 0}}, "HSE06-D3(BJ) against r²SCAN+rVV10": {"on_each_member's_sign": {"agree": 2, "disagree": 0}, "on_each_pair's_order": {"agree": 1, "disagree": 0}, "mean_difference": 0.09, "mean_absolute_difference_as_percent_of_the_mean_size": 6.3, "mean_absolute_difference_in_changes_between_members_as_percent_of_their_mean_size": 0.0}, "rev-vdW-DF2 against r²SCAN+rVV10": {"on_each_member's_sign": {"agree": 2, "disagree": 0}, "on_each_pair's_order": {"agree": 1, "disagree": 0}, "mean_difference": -0.03, "mean_absolute_difference_as_percent_of_the_mean_size": 2.1, "mean_absolute_difference_in_changes_between_members_as_percent_of_their_mean_size": 8.0}, "CCSD(T) on a cluster against r²SCAN+rVV10": {"on_each_member's_sign": {"agree": 2, "disagree": 0}, "on_each_pair's_order": {"agree": 1, "disagree": 0}, "mean_difference": 0.215, "mean_absolute_difference_as_percent_of_the_mean_size": 15.1, "mean_absolute_difference_in_changes_between_members_as_percent_of_their_mean_size": 12.0}, "RPBE against r²SCAN+rVV10": {"on_each_member's_sign": {"agree": 2, "disagree": 0}, "on_each_pair's_order": {"agree": 1, "disagree": 0}, "mean_difference": 0.345, "mean_absolute_difference_as_percent_of_the_mean_size": 24.2, "mean_absolute_difference_in_changes_between_members_as_percent_of_their_mean_size": 84.0}, "ωB97M-V on a cluster against r²SCAN+rVV10": {"on_each_member's_sign": {"agree": 2, "disagree": 0}, "on_each_pair's_order": {"agree": 1, "disagree": 0}, "mean_difference": 0.12, "mean_absolute_difference_as_percent_of_the_mean_size": 8.4, "mean_absolute_difference_in_changes_between_members_as_percent_of_their_mean_size": 32.0}}}, {"quantity": "the saddle's energy from the gas, in eV", "methods_and_checks": ["Plane-wave PAW DFT on slabs in VASP 6.6.1, with no zero-point terms. A learned potential proposed the structures, r²SCAN+rVV10 converged them, and any other method is a single point on those. Where 17 saddles from the same search were set against experiments, mostly for small molecules on silicon and metals, r²SCAN+rVV10's energy from the gas was off by 0.38 eV on average (70% of their mean size), and too low in 16. Against seven measured activation energies of eliminations from silanes, halodisilanes and germanes in the gas, r²SCAN+rVV10 with zero-point terms was off by 0.18 eV on average (8%), and missed our mark on the changes between like reactions (0.28 eV off, or about 100% of their mean size). On those molecules ωB97M-V (7%) and CCSD(T) (5%) met our marks. The highest step of one atom's removal didn't predict the measured activation energies of eight whole etches of Si and SiO₂, and missed our mark. Three of those, all by halogens or their atoms, had a stage for which no path to a stable product was found, and the other five were off by 0.8 eV on average (about 80%). These checks, and any counts of repeated searches, are from calculations in our DFT code, another code. The quickest 26 of 28 steps that were searched afresh in both codes had the same sort of outcome, though in one a search found only a part of the path. Their r²SCAN+rVV10 barriers and other energies differed by a mean 0.018 eV (under 2%), and by at most 0.05 eV but for two reaction energies (0.13 and 0.28 eV), whose searches probably found different products. The other 2 weren't compared. RPBE has no dispersion term, so can put a state that dispersion binds, as it does a large adsorbed molecule, far too high. The methods' agreement is therefore also counted without it. A value “on a cluster” is a hybrid's on the slab, corrected to the named method on a cluster that is cut from it, and so isn't independent of that hybrid's."], "members": [{"member": "HF", "note": "Its own record lists a doubt. The bond may stay as a dative one, so this is an addition across it.", "r²SCAN+rVV10": 0.47, "CCSD(T) on a cluster": 0.78, "HSE06-D3(BJ)": 0.67, "rev-vdW-DF2": 0.53, "RPBE": 1.1, "ωB97M-V on a cluster": 0.65}, {"member": "H₂O", "note": "Its own record lists a doubt. The bond may stay as a dative one, so this is an addition across it.", "r²SCAN+rVV10": 1.1, "CCSD(T) on a cluster": 1.39, "HSE06-D3(BJ)": 1.23, "rev-vdW-DF2": 1.11, "RPBE": 1.85, "ωB97M-V on a cluster": 1.3}], "agreement": {"margin": 0.03, "all methods but CCSD(T) on a cluster and RPBE and ωB97M-V on a cluster": {"on_each_member's_sign": {"agree": 2, "disagree": 0}, "on_each_pair's_order": {"agree": 1, "disagree": 0}}, "all methods": {"on_each_member's_sign": {"agree": 2, "disagree": 0}, "on_each_pair's_order": {"agree": 1, "disagree": 0}}, "HSE06-D3(BJ) against r²SCAN+rVV10": {"on_each_member's_sign": {"agree": 2, "disagree": 0}, "on_each_pair's_order": {"agree": 1, "disagree": 0}, "mean_difference": 0.165, "mean_absolute_difference_as_percent_of_the_mean_size": 21.0, "mean_absolute_difference_in_changes_between_members_as_percent_of_their_mean_size": 11.1}, "rev-vdW-DF2 against r²SCAN+rVV10": {"on_each_member's_sign": {"agree": 2, "disagree": 0}, "on_each_pair's_order": {"agree": 1, "disagree": 0}, "mean_difference": 0.035, "mean_absolute_difference_as_percent_of_the_mean_size": 4.5, "mean_absolute_difference_in_changes_between_members_as_percent_of_their_mean_size": 7.9}, "CCSD(T) on a cluster against r²SCAN+rVV10": {"on_each_member's_sign": {"agree": 2, "disagree": 0}, "on_each_pair's_order": {"agree": 1, "disagree": 0}, "mean_difference": 0.3, "mean_absolute_difference_as_percent_of_the_mean_size": 38.2, "mean_absolute_difference_in_changes_between_members_as_percent_of_their_mean_size": 3.2}, "RPBE against r²SCAN+rVV10": {"on_each_member's_sign": {"agree": 2, "disagree": 0}, "on_each_pair's_order": {"agree": 1, "disagree": 0}, "mean_difference": 0.69, "mean_absolute_difference_as_percent_of_the_mean_size": 87.9, "mean_absolute_difference_in_changes_between_members_as_percent_of_their_mean_size": 19.0}, "ωB97M-V on a cluster against r²SCAN+rVV10": {"on_each_member's_sign": {"agree": 2, "disagree": 0}, "on_each_pair's_order": {"agree": 1, "disagree": 0}, "mean_difference": 0.19, "mean_absolute_difference_as_percent_of_the_mean_size": 24.2, "mean_absolute_difference_in_changes_between_members_as_percent_of_their_mean_size": 3.2}}}, {"quantity": "the adsorption energy, in eV", "methods_and_checks": ["Plane-wave PAW DFT on slabs in VASP 6.6.1, with no zero-point terms. A learned potential proposed the structures, r²SCAN+rVV10 converged them, and any other method is a single point on those. Where 17 saddles from the same search were set against experiments, mostly for small molecules on silicon and metals, r²SCAN+rVV10's energy from the gas was off by 0.38 eV on average (70% of their mean size), and too low in 16. Against seven measured activation energies of eliminations from silanes, halodisilanes and germanes in the gas, r²SCAN+rVV10 with zero-point terms was off by 0.18 eV on average (8%), and missed our mark on the changes between like reactions (0.28 eV off, or about 100% of their mean size). On those molecules ωB97M-V (7%) and CCSD(T) (5%) met our marks. The highest step of one atom's removal didn't predict the measured activation energies of eight whole etches of Si and SiO₂, and missed our mark. Three of those, all by halogens or their atoms, had a stage for which no path to a stable product was found, and the other five were off by 0.8 eV on average (about 80%). These checks, and any counts of repeated searches, are from calculations in our DFT code, another code. The quickest 26 of 28 steps that were searched afresh in both codes had the same sort of outcome, though in one a search found only a part of the path. Their r²SCAN+rVV10 barriers and other energies differed by a mean 0.018 eV (under 2%), and by at most 0.05 eV but for two reaction energies (0.13 and 0.28 eV), whose searches probably found different products. The other 2 weren't compared. RPBE has no dispersion term, so can put a state that dispersion binds, as it does a large adsorbed molecule, far too high. The methods' agreement is therefore also counted without it. A value “on a cluster” is a hybrid's on the slab, corrected to the named method on a cluster that is cut from it, and so isn't independent of that hybrid's."], "members": [{"member": "HF", "note": "Its own record lists a doubt. The bond may stay as a dative one, so this is an addition across it.", "r²SCAN+rVV10": -0.82, "CCSD(T) on a cluster": -0.72, "HSE06-D3(BJ)": -0.72, "rev-vdW-DF2": -0.76, "RPBE": -0.43, "ωB97M-V on a cluster": -0.74}, {"member": "H₂O", "note": "Its own record lists a doubt. The bond may stay as a dative one, so this is an addition across it.", "r²SCAN+rVV10": -0.45, "CCSD(T) on a cluster": -0.39, "HSE06-D3(BJ)": -0.41, "rev-vdW-DF2": -0.41, "RPBE": -0.15, "ωB97M-V on a cluster": -0.41}], "agreement": {"margin": 0.03, "all methods but CCSD(T) on a cluster and RPBE and ωB97M-V on a cluster": {"on_each_member's_sign": {"agree": 2, "disagree": 0}, "on_each_pair's_order": {"agree": 1, "disagree": 0}}, "all methods": {"on_each_member's_sign": {"agree": 2, "disagree": 0}, "on_each_pair's_order": {"agree": 1, "disagree": 0}}, "HSE06-D3(BJ) against r²SCAN+rVV10": {"on_each_member's_sign": {"agree": 2, "disagree": 0}, "on_each_pair's_order": {"agree": 1, "disagree": 0}, "mean_difference": 0.07, "mean_absolute_difference_as_percent_of_the_mean_size": 11.0, "mean_absolute_difference_in_changes_between_members_as_percent_of_their_mean_size": 16.2}, "rev-vdW-DF2 against r²SCAN+rVV10": {"on_each_member's_sign": {"agree": 2, "disagree": 0}, "on_each_pair's_order": {"agree": 1, "disagree": 0}, "mean_difference": 0.05, "mean_absolute_difference_as_percent_of_the_mean_size": 7.9, "mean_absolute_difference_in_changes_between_members_as_percent_of_their_mean_size": 5.4}, "CCSD(T) on a cluster against r²SCAN+rVV10": {"on_each_member's_sign": {"agree": 2, "disagree": 0}, "on_each_pair's_order": {"agree": 1, "disagree": 0}, "mean_difference": 0.08, "mean_absolute_difference_as_percent_of_the_mean_size": 12.6, "mean_absolute_difference_in_changes_between_members_as_percent_of_their_mean_size": 10.8}, "RPBE against r²SCAN+rVV10": {"on_each_member's_sign": {"agree": 2, "disagree": 0}, "on_each_pair's_order": {"agree": 1, "disagree": 0}, "mean_difference": 0.345, "mean_absolute_difference_as_percent_of_the_mean_size": 54.3, "mean_absolute_difference_in_changes_between_members_as_percent_of_their_mean_size": 24.3}, "ωB97M-V on a cluster against r²SCAN+rVV10": {"on_each_member's_sign": {"agree": 2, "disagree": 0}, "on_each_pair's_order": {"agree": 1, "disagree": 0}, "mean_difference": 0.06, "mean_absolute_difference_as_percent_of_the_mean_size": 9.4, "mean_absolute_difference_in_changes_between_members_as_percent_of_their_mean_size": 10.8}}}, {"quantity": "the reaction energy, in eV", "methods_and_checks": ["Plane-wave PAW DFT on slabs in VASP 6.6.1, with no zero-point terms. A learned potential proposed the structures, r²SCAN+rVV10 converged them, and any other method is a single point on those. Where 17 saddles from the same search were set against experiments, mostly for small molecules on silicon and metals, r²SCAN+rVV10's energy from the gas was off by 0.38 eV on average (70% of their mean size), and too low in 16. Against seven measured activation energies of eliminations from silanes, halodisilanes and germanes in the gas, r²SCAN+rVV10 with zero-point terms was off by 0.18 eV on average (8%), and missed our mark on the changes between like reactions (0.28 eV off, or about 100% of their mean size). On those molecules ωB97M-V (7%) and CCSD(T) (5%) met our marks. The highest step of one atom's removal didn't predict the measured activation energies of eight whole etches of Si and SiO₂, and missed our mark. Three of those, all by halogens or their atoms, had a stage for which no path to a stable product was found, and the other five were off by 0.8 eV on average (about 80%). These checks, and any counts of repeated searches, are from calculations in our DFT code, another code. The quickest 26 of 28 steps that were searched afresh in both codes had the same sort of outcome, though in one a search found only a part of the path. Their r²SCAN+rVV10 barriers and other energies differed by a mean 0.018 eV (under 2%), and by at most 0.05 eV but for two reaction energies (0.13 and 0.28 eV), whose searches probably found different products. The other 2 weren't compared. RPBE has no dispersion term, so can put a state that dispersion binds, as it does a large adsorbed molecule, far too high. The methods' agreement is therefore also counted without it. A value “on a cluster” is a hybrid's on the slab, corrected to the named method on a cluster that is cut from it, and so isn't independent of that hybrid's."], "members": [{"member": "HF", "note": "Its own record lists a doubt. The bond may stay as a dative one, so this is an addition across it. It's to the lowest product found. The path's own is +0.07 eV in r²SCAN+rVV10.", "r²SCAN+rVV10": -0.02, "HSE06-D3(BJ)": 0.14, "rev-vdW-DF2": 0.07, "RPBE": 0.56}, {"member": "H₂O", "note": "Its own record lists a doubt. The bond may stay as a dative one, so this is an addition across it.", "r²SCAN+rVV10": 0.48, "CCSD(T) on a cluster": 0.64, "HSE06-D3(BJ)": 0.61, "rev-vdW-DF2": 0.53, "RPBE": 1.17, "ωB97M-V on a cluster": 0.59}], "agreement": {"margin": 0.03, "all methods but RPBE and CCSD(T) on a cluster and ωB97M-V on a cluster": {"on_each_member's_sign": {"agree": 1, "disagree": 0, "too_close_to_tell": 1}, "on_each_pair's_order": {"agree": 1, "disagree": 0}}, "all methods": {"on_each_member's_sign": {"agree": 1, "disagree": 0, "too_close_to_tell": 1}, "on_each_pair's_order": {"agree": 1, "disagree": 0}}, "HSE06-D3(BJ) against r²SCAN+rVV10": {"on_each_member's_sign": {"agree": 1, "disagree": 0, "too_close_to_tell": 1}, "on_each_pair's_order": {"agree": 1, "disagree": 0}, "mean_difference": 0.145, "mean_absolute_difference_as_percent_of_the_mean_size": 58.0, "mean_absolute_difference_in_changes_between_members_as_percent_of_their_mean_size": 6.0}, "rev-vdW-DF2 against r²SCAN+rVV10": {"on_each_member's_sign": {"agree": 1, "disagree": 0, "too_close_to_tell": 1}, "on_each_pair's_order": {"agree": 1, "disagree": 0}, "mean_difference": 0.07, "mean_absolute_difference_as_percent_of_the_mean_size": 28.0, "mean_absolute_difference_in_changes_between_members_as_percent_of_their_mean_size": 8.0}, "RPBE against r²SCAN+rVV10": {"on_each_member's_sign": {"agree": 1, "disagree": 0, "too_close_to_tell": 1}, "on_each_pair's_order": {"agree": 1, "disagree": 0}, "mean_difference": 0.635, "mean_absolute_difference_as_percent_of_the_mean_size": 254.0, "mean_absolute_difference_in_changes_between_members_as_percent_of_their_mean_size": 22.0}}}]}